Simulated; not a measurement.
{"formula": "BiNbO4", "space_group": "P-1", "property": "point defect", "of": {"defect": "Nb on Bi's site", "site": ["Bi", "2i", 0.2169, 0.1667, 0.1264]}, "method": {"name": "r²SCAN supercell at one k-point, searched from several starting structures in PBEsol, relaxed in VASP, given its energies by single points in our DFT code, corrected for its size, and set against HSE06's band edges", "program": "VASP 6.6.1 for the supercells' structures, with our DFT code for their energies, our DFT code for the band edges and the permittivity, our DFT code for the search for higher spins, and pydefect 0.10.1 for the correction", "known_error": "This sort of defect wasn't checked systematically, but donors' levels deeper than 0.1 eV were 0.4 eV from measured ones on average, and anion vacancies' 0.6 eV; formation energies were 0.5 eV off for Schottky and Frenkel pairs, nearly all in halides, and a like calculation of neutral oxygen vacancies was 0.8 eV off. All those tests but the oxygen vacancies' had VASP's energies for the supercells, and not our DFT code's. For those energies the cells weren't relaxed again in our DFT code, which would usually change the energies only slightly. A capture's relaxation and emission peak are more sensitive to that."}, "notes": ["Where Nb has a partly filled d or f shell, its levels are less sure, since r²SCAN misplaces such a shell.", "The remaining notes are on the crystal's structure and ground state.", "A real form can lie above another if it is made at high pressure or temperature. DFT can also misrank two forms, as r²SCAN puts rutile above anatase, and hcp Co above bcc.", "With spin–orbit coupling a gap in r²SCAN is usually too narrow, so it needn't be nearer the real one than the gap without."], "caution": "The crystal's structure or ground state is in some doubt; see the notes after the results.", "structure": {"cell": {"a": 5.543, "b": 7.651, "c": 7.973, "alpha": 77.79, "beta": 89.74, "gamma": 92.86}, "sites": [["Bi", "2i", 0.2169, 0.1667, 0.1264], ["Bi", "2i", 0.2651, 0.1219, 0.6282], ["Nb", "2i", 0.255, 0.6747, 0.1779], ["Nb", "2i", 0.2768, 0.6554, 0.6783], ["O", "2i", 0.0386, 0.8442, 0.6472], ["O", "2i", 0.0626, 0.4534, 0.7177], ["O", "2i", 0.0586, 0.894, 0.1765], ["O", "2i", 0.2011, 0.6704, 0.9515], ["O", "2i", 0.3434, 0.6808, 0.4472], ["O", "2i", 0.4209, 0.448, 0.2286], ["O", "2i", 0.4599, 0.1701, 0.8612], ["O", "2i", 0.4943, 0.104, 0.3219]], "relaxed_in": "r²SCAN", "starting_structure": "a measured one from the Crystallography Open Database"}, "values": {"host_band_gap_eV": 3.84, "stable_charges": null, "transition_levels": [{"charges": "+2/+1", "above_valence_band_eV": 3.24, "below_conduction_band_eV": 0.6}, {"charges": "+1/0", "above_valence_band_eV": 3.26, "below_conduction_band_eV": 0.59}, {"charges": "0/-1", "above_valence_band_eV": 3.69, "below_conduction_band_eV": 0.15}], "formation_energy_with_fermi_level_at_valence_band_top_eV": {"+2": -3.91, "+1": -0.66, "0": 2.59, "-1": 6.28}, "formation_energy_with_fermi_level_in_mid_gap_eV": -0.06, "growth_for_these_energies": {"favours_the_defect": "most", "chemical_potentials_from_elements_at_0_K_eV": {"Nb": -4.0, "Bi": 0.0}, "in_equilibrium_with": ["elemental Bi", "solid Nb₂O₅ from the Materials Project"]}, "opposite_growth": {"chemical_potentials_from_elements_at_0_K_eV": {"Nb": -7.72, "Bi": -1.65}, "in_equilibrium_with": ["O₂ gas at 1000 K and 1 bar", "solid Bi₄Nb₂O₁₁ (structure by analogy)"], "adds_to_formation_energy_eV": 2.07}, "unpaired_electrons": {"+2": 0, "+1": 1, "0": 2, "-1": 1}, "capture_of_a_carrier": {"charge_before": 1, "captures": "hole", "zero_phonon_line_eV": 3.24, "relaxation_energy_eV": 0.6, "mean_phonon_energy_meV": 67, "huang_rhys_factor": null, "classical_barrier_to_nonradiative_capture_eV": 2.93, "emission_peak_if_radiative_eV": 2.64, "emission_width_at_300_K_eV": 0.51}}, "ground_state": {"method": "r²SCAN", "program": "our DFT code", "energy_above_hull_meV_per_atom": 8, "magnetic_order": "none"}, "notes_on_the_results": {"notes": ["Charges from +2 to −2 were calculated, in a supercell of 72 atoms whose images lie 9.7 Å apart. There, at one mean-value k-point, away from Γ, VASP relaxed 22 defect structures with PBEsol, and then, with r²SCAN, the best at each charge that the defect held. A relaxation stops, often at its first step in the second functional, once it is predicted to gain under 4 meV more in the first or 8 meV in the second, and that gain is counted. One that runs out of steps may have up to 50 meV left. The size correction (after Kumagai and Oba) uses a static permittivity of 23 to 68 by axis. Of two sites it is on the one that is lowest at a charge of +2, by 0.66 eV in PBEsol. Its other charges were started only there, and on another site its levels may differ.", "Aligned by the mean electrostatic potential, HSE06's valence-band top lies 0.48 eV below r²SCAN's, and its conduction-band bottom 0.33 eV above r²SCAN's, whose gap is 3.03 eV with the supercell's settings. These values leave out spin–orbit coupling, which narrows the ground state's gap by 0.11 eV. Unless it is said below, a deep level stays put while those edges move, so its depth changes by that edge's shift.", "The formation energies and levels are from single points in our DFT code with r²SCAN, at the same k-point, on the structures that VASP relaxed: the perfect cell's and the defect's at charges of +2, +1, 0, −1 and −2, and also as the trapped electron distorts it. The elements' energies are our DFT code's too, as the chemical potentials are. The structures, the spins, the orbitals that decide which states count and the relaxation that follows a capture are VASP's. So are r²SCAN's own gap and band edges above, and the energy by which the perfect crystal traps a carrier, which therefore compares only roughly with the energies here.", "At a charge of +2, it has 5 O at 1.89 to 2.16 Å, where Bi had 4 O at 2.18 to 2.50 Å, and 2 O atoms have moved 0.6 to 0.7 Å towards the defect's site. At a charge of +1, with one unpaired electron and 60% of the atoms' spin on two Nb, it has 6 O at 1.89 to 2.29 Å, where Bi had 4 O at 2.18 to 2.50 Å, and one O atom has moved 0.8 Å towards the defect's site. At a charge of 0, with two unpaired electrons and 64% of the atoms' spin on two Nb, it has 6 O at 1.89 to 2.28 Å, where Bi had 4 O at 2.18 to 2.50 Å, and one O atom has moved 0.8 Å towards the defect's site. At a charge of −1, with one unpaired electron and 48% of the atoms' spin on one Nb, it has 5 O at 1.89 to 2.29 Å, where Bi had 4 O at 2.18 to 2.50 Å (of which 1 O is now 3.01 Å away), and lies 0.8 Å off the site, and one O atom has moved 0.8 Å towards the defect's site.", "Where a closed shell's last filled and first empty orbitals lay close in energy and were at least partly localised, our DFT code relaxed it in r²SCAN both without spin and as a triplet. For the charge of −2, where they lay 0.24 eV apart, the triplet puts an electron into the conduction band, and so isn't counted as a state of the defect; its total energy is 0.08 eV lower than the closed shell's. With the true, wider gap the defect might hold such a triplet, so the spin at −2 is unsure in r²SCAN. No state with opposed spins and no net moment was sought.", "For the charge of −2 the higher spin is passed over only for how its spread carriers are counted. With the true, wider gap the defect might hold them otherwise than in r²SCAN, and that spin might then be the lower. So the energy at a charge of −2 turns on that, and isn't settled. That leaves the list of stable charges unsettled.", "At a charge of +1 the defect can capture a hole from the valence-band top, which frees 3.24 eV. The atoms then move, by 4.1 amu^½ Å in mass-weighted distance, and give 0.60 eV to phonons, so the emission peaks at 2.64 eV. Of that relaxation, 0.26 eV is the correction for the cell's size, mostly for the ions' polarisation beyond it. The motion and its forces are only those within the cell. By the forces that set off that motion, the phonons' mean energy is 67 meV, and so the Huang–Rhys factor is 8.9. That makes the band 0.47 eV wide at half its height in the cold, and 0.51 eV at 300 K. The two states' parabolas cross 2.9 eV up, which is the classical barrier to capture without light. Any error in HSE06's gap passes into these energies. Stiff modes rule the phonons' mean energy, and far softer ones the atoms' motion, so that Huang–Rhys factor can't be trusted. This isn't the light of a transition within Nb's own d or f shells, which wasn't calculated. The hole is taken from its band's edge, though by this method it first traps itself in this crystal, by perhaps 0.29 eV, which would lower the zero-phonon line by as much. In our tests in GaN, this method's emission peaks were 0.15 to 0.9 eV too low.", "This method gives each carrier all of its band edge's move from r²SCAN to HSE06, or none of it, though a carrier may really take a part. Carriers in a wide orbital are given all of it, which raises the calculated state by 0.7 eV at a charge of −2, and may be too much. So the energy at a charge of −2 turns on that, and isn't settled. That leaves the same results unsettled.", "These numbers aren't settled, and are only for information. The charges that came out stable are +2, +1, 0 and −1. With the Fermi level at the valence-band top, the formation energy came out at 10.42 eV at a charge of −2.", "O₂ is taken as no richer than at 1000 K and 1 bar, and all else is at 0 K. With the Fermi level less than 1.95 eV above the valence-band top its energy is below zero, so it would form until it had pushed the Fermi level back.", "The level (0/−1) lies inside r²SCAN's own conduction band, and would leave the gap if it moved with that edge to HSE06's. By this method, the last electron at a charge of −1 is bound hardly more deeply, if at all, than one that traps itself in the perfect crystal, which gains perhaps 0.24 eV with its self-interaction avoided. So it may belong or pass to the host, and that charge may not be stable. The charge +1 is stable by only 0.01 eV, which is within this method's error, so it may not be stable at all. Each charge's spin was chosen at a k-point that splits degenerate levels, and in PBEsol unless another came close there or a triplet was run as above, so a higher one may be the true one. Only the nearest neighbours are listed, so longer bonds may be left out. In such a compound of Bi and Nb, HSE06's gap may be too wide as well as too narrow, and the levels' depths err with it. The edges' error also passes into the formation energies of charged states, and of those with a shallow or localised carrier.", "The remaining notes are on the crystal's structure and ground state.", "The crystal lies 8 meV per atom above another structure of this formula, a measured one (COD 1532718) in space group Pnna.", "Without spin–orbit coupling, a wide gap in r²SCAN of an oxide of Bi is typically within about 10% of the measured edge of absorption."]}, "run_times": {"this_property": ["Our DFT code, r²SCAN single point, 8 runs: from 16 s (24 atoms, 30 k-points) to 3.0 min (72 atoms, 1 k-point, spin-polarised, charged cell) on 4 vCPUs, summing to 11 min.", "Our DFT code, HSE06 single point with band energies (24 atoms, 18 k-points, bands at 1 k-point): 85 s on 16 vCPUs (AMD EPYC).", "Our DFT code, r²SCAN single point with band energies (24 atoms, 64 k-points, bands at 4 k-points): 11 s on 16 vCPUs (AMD EPYC).", "Our DFT code, r²SCAN single point with band energies (24 atoms, 64 k-points, bands at 13 k-points): 70 s on 4 vCPUs (Intel Xeon).", "Our DFT code, r²SCAN DFPT Γ-point phonons, permittivity and Born charges with their ground state (24 atoms, 30 k-points, further k-points of its own for the field's response): 92 s on 16 vCPUs (AMD EPYC).", "pydefect, finite-size charge corrections, 34 runs: 2 to 4 s each on 4 vCPUs, summing to 84 s.", "Our DFT code, r²SCAN relaxation of a supercell's atoms, to compare its spins, 2 runs (72 atoms, 1 k-point): 6.7 min (8 steps) and 22 min (spin-polarised, 9 steps) on 4 vCPUs (Intel Xeon).", "Its runs, timed or not, include those on the perfect crystal, and any on an element, but not those behind its hull of competing phases."]}}